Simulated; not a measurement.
{"formula": "C15H10N2O", "space_group": "P-1", "property": "band gap", "method": {"name": "HSE06, without phonons or spin–orbit coupling, but for the values that name the coupling", "program": "dft", "known_error": ""}, "notes": ["Coordinates of k are in the reciprocal axes of the conventional cell."], "structure": {"cell": {"a": 6.609, "b": 8.778, "c": 9.586, "alpha": 91.95, "beta": 92.56, "gamma": 93.07}, "sites": [["C", "2i", -0.0189, 0.0837, 0.1681], ["C", "2i", 0.0164, 0.201, 0.0772], ["C", "2i", 0.1418, 0.0021, 0.2188], ["C", "2i", 0.2124, 0.2374, 0.0361], ["C", "2i", 0.2375, 0.2691, 0.5533], ["C", "2i", 0.2452, 0.3555, 0.9295], ["C", "2i", 0.2447, 0.3555, 0.6795], ["C", "2i", 0.2404, 0.3405, 0.4278], ["C", "2i", 0.2564, 0.5151, 0.6783], ["C", "2i", 0.2511, 0.5001, 0.4239], ["C", "2i", 0.2594, 0.5867, 0.5506], ["C", "2i", 0.2571, 0.5699, 0.2929], ["C", "2i", 0.2732, 0.7487, 0.5484], ["C", "2i", 0.3379, 0.0379, 0.1786], ["C", "2i", 0.3732, 0.1554, 0.0872], ["H", "2i", 0.1083, 0.7383, 0.9676], ["H", "2i", 0.1714, 0.9467, 0.8019], ["H", "2i", 0.1244, 0.4358, 0.9291], ["H", "2i", 0.1143, 0.9101, 0.289], ["H", "2i", 0.2323, 0.1455, 0.5561], ["H", "2i", 0.2356, 0.2734, 0.3308], ["H", "2i", 0.2642, 0.5848, 0.7738], ["H", "2i", 0.3929, 0.4175, 0.945], ["H", "2i", 0.4625, -0.0264, 0.2182], ["H", "2i", 0.525, 0.1818, 0.0525], ["O", "2i", 0.2399, 0.2747, 0.795], ["N", "2i", 0.2635, 0.6214, 0.1834], ["N", "2i", 0.2845, 0.8804, 0.5459]], "relaxed_in": "r²SCAN+rVV10", "starting_structure": "a measured one from the Crystallography Open Database"}, "values": {"band_gap_eV": 3.87, "gap_type": "indirect", "valence_top_at": "zone-boundary point k = (0, 0.5, −0.5)", "conduction_bottom_at": "zone-boundary point k = (−0.5, 0.5, 0.5)", "least_direct_gap_eV": 3.92, "least_direct_gap_at": "zone-boundary point k = (−0.5, 0.5, 0.5)", "band_gap_with_spin_orbit_eV": 3.88}, "ground_state": {"method": "r²SCAN+rVV10", "program": "dft", "energy_above_hull_meV_per_atom": 273, "band_gap_eV": 3.1, "magnetic_order": "none"}, "notes_on_the_results": {"notes": ["The gap with spin–orbit coupling is HSE06's, plus the 0.01 eV that the coupling adds to the gap in r²SCAN on this structure.", "The remaining notes are on the crystal's structure and ground state.", "Its volume ends 8% smaller than in the measured structure from which it began. The calculation leaves out thermal and zero-point expansion."]}, "run_times": {"this_property": ["HSE06 single point with band energies (56 atoms, 12 k-points, bands at 7 k-points): 37 s on 16 vCPUs (Intel Xeon).", "r²SCAN single point, 2 runs (56 atoms): 13 s (20 k-points) and 29 s (72 k-points) on 16 vCPUs (Intel Xeon).", "r²SCAN single point with band energies, 2 runs (56 atoms, 20 k-points): 13 s (bands at 86 k-points) and 14 s (bands at 39 k-points) on 16 vCPUs (AMD EPYC).", "r²SCAN+SOC single point with band energies (56 atoms, 20 k-points, with a search for the band edges over many further k-points): 30 s on 16 vCPUs (Intel Xeon).", "Together these used 36 vCPU-minutes.", "Of these, the runs added for a study of the band edges with spin–orbit coupling (methods run: r²SCAN, r²SCAN+SOC) used 26 vCPU-minutes.", "A calculation may also rest on runs that weren't added for it."]}}